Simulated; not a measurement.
{"formula": "Ti5Ir3", "space_group": "P6_3/mcm", "property": "relaxed structure and formation energy", "method": {"name": "r²SCAN", "program": "dft", "known_error": "On alloys and other crystals with few anions or none in our tests, it missed measured formation enthalpies by 0.05 eV per atom and volumes by 1.5% on average. Its competing phases and elements may have used any of our builds. Put on one zero, their energies agreed within 0.13 meV per atom in nine of ten, but about one magnetic run in fifty ended in another state."}, "notes": ["A learned potential took the relaxation's first steps, and DFT finished it. No distortion of lower symmetry was looked for, except any that an order of spins or orbitals brings, so the crystal may be unstable against one.", "The values with spin–orbit coupling rest on a further run, with no atom moved and the spins started along c. All the others leave it out.", "The hull is built from a list of measured and predicted phases of these elements, in the same method. Most of those were relaxed by a learned potential and then loosely by DFT, which in a few left the potential's cell as it was.", "In our tests the cohesive energies of 22 transition metals missed by 0.4 eV per atom on average, and a compound carries its elements' errors in proportion.", "The states at the Fermi level are averaged over about 0.1 eV.", "A label such as Ti1 counts that element's sites, in the structure's order.", "The formation energy is relative to ω-Ti (lower in r²SCAN than its usual form) and fcc Ir."], "caution": "Some of these results are doubtful; see the notes after them.", "structure": {"cell": {"a": 7.581, "c": 5.087}, "sites": [["Ti", "4d", "1/3", "2/3", 0], ["Ti", "6g", 0.2374, 0, 0.25], ["Ir", "6g", 0.6011, 0, 0.25]], "relaxed_in": "r²SCAN", "before_relaxation": {"source": "a guess, made by putting other elements into another crystal's structure, and relaxing or resizing it with learned potentials", "space_group": "P6_3/mcm", "cell": {"a": 7.621, "c": 5.049}, "sites": [["Ti", "4d", "1/3", "2/3", 0], ["Ti", "6g", 0.2383, 0, 0.25], ["Ir", "6g", 0.604, 0, 0.25]]}}, "values": {"formation_energy_eV_per_atom": -0.769, "energy_above_hull_meV_per_atom": 56, "cohesive_energy_eV_per_atom": 6.37, "band_gap_eV": 0.0, "states_at_fermi_level_per_eV_per_atom": 1.08, "unenhanced_sommerfeld_coefficient_mJ_per_K2_per_mol_of_atoms": 2.54, "density_g_per_cm3": 10.7, "volume_Å3_per_atom": 15.82, "magnetic_order": "ferromagnetic", "kind_of_order_is_decided_in_this_method": false, "net_moment_μB_per_formula_unit": 0.58, "formation_energy_with_spin_orbit_eV_per_atom": -0.774, "band_gap_with_spin_orbit_eV": 0.0, "dimensions_of_bonding": 3, "is_polar": false, "nearest_neighbours_Å": {"Ti–Ti": 2.54, "Ti–Ir": 2.63}, "neighbours": {"Ti1": "8 Ti (2 at 2.54 and 6 at 3.22 Å) and 6 Ir at 2.64 Å", "Ti2": "5 Ir (2 at 2.63, 1 at 2.76 and 2 at 2.82 Å) and 10 Ti (6 at 3.12 and 4 at 3.22 Å)", "Ir": "9 Ti at 2.63 to 2.82 Å and 2 Ir at 2.97 Å"}, "lowest_mixture_of_other_formulas": [{"formula": "Ti2Ir", "space_group": "I4/mmm", "share_of_atoms": 0.75, "formation_energy_eV_per_atom": -0.781, "structure_is_by_analogy": true}, {"formula": "TiIr", "space_group": "Cmmm", "share_of_atoms": 0.25, "formation_energy_eV_per_atom": -0.957, "structure_is_from": "OQMD"}], "energy_above_that_mixture_meV_per_atom": 56}, "notes_on_the_results": {"notes": ["Another structure of this formula, one from Alexandria in space group P4/mmm, lies 39 meV per atom below the crystal. That structure has a formation energy of −0.807 eV per atom and 15.1 Å³ per atom, and is listed with 8 atoms in its primitive cell. On its own mesh of k-points, that structure's gap is zero in r²SCAN.", "The relaxed crystal is itself among the listed phases, one built by analogy with a form of Hf₅Ir₃.", "The magnetic order is undecided, since the lowest states are too close to rank with confidence. DFT often gives a metal weak moments that the real one lacks, so this one's may not be real.", "Its states at the Fermi level have no value with spin–orbit coupling, since the ground state and the further runs with it and without it don't all have the same net moment, which may or may not be the coupling's doing."]}, "run_times": {"relaxation_and_ground_state": ["The learned potential PET-MAD, first guess at the structure, which DFT may not use (16 atoms): 16 s on 4 vCPUs (AMD EPYC).", "r²SCAN single point, 7 runs (16 atoms): from 18 s (175 k-points, light settings) to 71 s (175 k-points, spin-polarised, light settings) on 4 vCPUs (Intel Xeon), summing to 6.0 min.", "r²SCAN single point, 4 runs (16 atoms, spin-polarised): from 27 s (175 k-points, light settings) to 39 s (490 k-points) on 16 vCPUs (Intel Xeon), summing to 2.2 min.", "r²SCAN relaxation, 3 runs (16 atoms, spin-polarised, 5 steps): from 28 s (200 k-points) to 84 s (490 k-points) on 16 vCPUs (Intel Xeon), summing to 2.8 min.", "r²SCAN single point with band energies (16 atoms, 490 k-points, bands at 104 k-points, spin-polarised): 65 s on 16 vCPUs (Intel Xeon).", "r²SCAN single point with density of states (16 atoms, 96 k-points, 768-point k-mesh for the density of states, spin-polarised): 19 s on 16 vCPUs (Intel Xeon).", "r²SCAN+SOC single point with density of states (16 atoms, 96 k-points, 768-point k-mesh for the density of states): 2.1 min on 16 vCPUs (Intel Xeon).", "Together these used 2.7 vCPU-hours."]}}